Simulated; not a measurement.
{"formula": "TlMoO2(PO4)", "space_group": "Fddd", "property": "surface energy and band edges", "of": {"face": "(1 1 1)", "termination": "O, with O at 0.14 Å and TlO at 0.37 Å beneath it as cut"}, "method": {"name": "r²SCAN on a slab, with HSE06 for the band edges that are marked so", "program": "dft", "known_error": "In our tests on ten faces, ionisation energies were on average 0.4 eV off in HSE06 and 0.8 in r²SCAN, and up to 1.1 and 1.7 too low (MgO), and seven faces' affinities 0.3 and 0.4 eV off on average, and up to 0.9 and 1.2; the surface energy is untested."}, "notes": ["The band edges are the crystal's own, and leave out the face's states in the gap.", "The cut breaks 10.8 Tl–O (2.87 to 3.17 Å) and 2.7 Mo–O (1.99 Å) bonds per nm², besides 2.7 Tl–O (3.43 Å) contacts, for the two new faces together.", "The slab is bare and stoichiometric. A learned potential (PET-OMat) chose its cut and starting positions, from which r²SCAN relaxed it, with its middle held. A reconstruction may have been missed.", "The remaining notes are on the crystal's structure and ground state.", "The gap in r²SCAN is typically 20 to 30% too narrow, by our tests."], "caution": "Some of these results are doubtful; see the notes after them.", "values": {"surface_energy_J_per_m2": 0.33, "ionisation_energy_eV": 7.86, "electron_affinity_eV": 4.9, "ionisation_energy_hse06_eV": 8.35, "electron_affinity_hse06_eV": 4.52, "gap_at_face_eV": 2.79, "filled_surface_states_above_valence_top_eV": 0.17, "tensile_surface_stress_averaged_over_directions_N_per_m": 0.1, "outer_atoms_move_out_from_slab_middle_A": {"O": 0.06}}, "structure": {"origin_choice": 2, "cell": {"a": 10.875, "b": 12.561, "c": 15.825}, "sites": [["Tl", "16e", 0.3295, 0.125, 0.125], ["Mo", "16f", 0.125, 0.4064, 0.125], ["P", "16g", 0.125, 0.125, 0.494], ["O", "32h", 0.0335, 0.0668, 0.4338], ["O", "32h", 0.0588, 0.0415, 0.7035], ["O", "32h", 0.0693, 0.3207, 0.1987]], "relaxed_in": "r²SCAN", "starting_structure": "a measured one from the Crystallography Open Database", "slab": {"atoms": 108, "thickness_A": 21.9, "surface_cell": {"a": 8.31, "b": 9.6, "gamma": 111.8}}}, "ground_state": {"method": "r²SCAN", "program": "dft", "energy_above_hull_meV_per_atom": 0, "magnetic_order": "none"}, "notes_on_the_results": {"notes": ["Relaxing moves O atoms by up to 1.7 Å, so the values are of a face that has rearranged, and may no longer end as it was cut.", "The values leave out spin–orbit coupling, which takes the crystal's gap from 2.96 to 2.95 eV, and can move both band edges."]}, "run_times": {"this_property": ["The learned potential PET-OMat, first guess at the structure, which DFT may not use (36 atoms): 14 s on 4 vCPUs (Intel Xeon).", "The learned potential PET-OMat, screening and relaxations of candidate slabs, 4 runs: from 3.6 min (at most 128 atoms, 1 face) to 21 min (at most 128 atoms, 10 faces) on 16 vCPUs (AMD EPYC), summing to 42 min.", "r²SCAN relaxation in a fixed cell, 2 runs (72 atoms, 4 k-points, cell with vacuum): 5 s (8 steps) and 6 s (11 steps) on one H100 GPU.", "r²SCAN relaxation in a fixed cell, 3 runs (4 k-points, cell with vacuum): from 65 s (72 atoms, 9 steps) to 2.6 min (108 atoms, 10 steps) on 16 vCPUs (Intel Xeon), summing to 5.7 min.", "r²SCAN single point (72 atoms, 9 k-points, cell with vacuum): 4 s on one H100 GPU.", "r²SCAN single point, 4 runs: from 26 s (36 atoms, 36 k-points) to 3.7 min (72 atoms, 9 k-points, cell with vacuum) on 4 vCPUs (Intel Xeon), summing to 5.6 min.", "r²SCAN single point, 5 runs (cell with vacuum): from 21 s (72 atoms, 4 k-points) to 85 s (108 atoms, 9 k-points) on 16 vCPUs (Intel Xeon), summing to 3.9 min.", "r²SCAN single point with band energies, 2 runs (108 atoms, 9 k-points, cell with vacuum): 2.1 min (bands at 17 k-points) and 3.9 min (bands at 14 k-points) on 16 vCPUs (Intel Xeon).", "r²SCAN single point with band energies, 2 runs (36 atoms, bands at 1 k-point): 22 s (16 k-points) and 26 s (3×3×3 k-mesh) on 4 vCPUs (Intel Xeon).", "HSE06 single point with band energies (36 atoms, 3×3×3 k-mesh, bands at 2 k-points): 60 s on 16 vCPUs (Intel Xeon).", "HSE06 single point, 2 runs (72 atoms, 4 k-points, cell with vacuum): 1.7 to 2.0 min each on 16 vCPUs (Intel Xeon).", "Together these used 17 vCPU-hours and 15 s of an H100.", "These runs were for 3 cuts of its faces together."]}}